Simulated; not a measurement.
{"formula": "Bi3AsS6", "space_group": "P2_1/m", "property": "Seebeck coefficient against doping and temperature", "of": {"carriers": "electrons"}, "method": {"name": "Boltzmann equation at a constant relaxation time, on r²SCAN's bands with spin–orbit coupling and without rVV10", "program": "The DFT code and BoltzTraP2 26.3.1", "known_error": "In our tests on 18 doped crystals with gaps under 1 eV in r²SCAN, it missed 76 measured coefficients by 24 μV/K in the median, and nine in ten by under 100. Our checks add no k-points between the lines that a note describes, so a value can occasionally be off by several times what they show, above all where many bands cross near an edge, as in a supercell."}, "notes": ["The undoped values hang on the gap, and the coefficient above all on the assumption that electrons and holes have the same relaxation time. At 300 K they hold only for a perfect crystal, since a real one's defects can outnumber so few carriers.", "Each mass is that of one parabolic band with as many electrons and the same conductivity or Seebeck coefficient. Those are of the electrons alone, and count the undoped crystal's own among them.", "While one sign of carrier conducts, the coefficient depends on how the relaxation time changes with energy, and not on its length. The second set of values has scattering in proportion to the density of states, which in doped crystals missed measurements by more, nearly always falling short, and sometimes had the wrong sign.", "The highest power factor is sought among the dopings of 10¹⁷ to 10²¹ per cm³ that give the coefficient the carriers' own sign, and leave the Fermi level within 0.5 eV of the gap.", "Doping only moves the Fermi level in the static crystal's bands, which is crude at 10²¹ per cm³. Phonon drag and polarons are left out, and whether the crystal can be so doped or so heated isn't calculated.", "The remaining notes are on the crystal's structure and ground state.", "The ground state's two gaps alone don't show whether spin–orbit coupling has inverted the bands.", "Without spin–orbit coupling, the gap in r²SCAN+rVV10 of a compound of Pb, Bi or Po can be far wider than the real one, as it is in PbTe and Bi₂Te₃."], "caution": "Some of these results are doubtful; see the notes after them.", "values": {"net_doping_per_cm3": [1e+18, 1e+19, 1e+20, 1e+21], "seebeck_coefficient_microvolt_per_K": {"300 K": [-425, -234, -89, -25], "600 K": [-476, -322, -140, -35], "900 K": [-265, -314, -172, -46]}, "seebeck_coefficient_with_scattering_by_density_of_states_microvolt_per_K": {"300 K": [-369, -177, -36, 28], "600 K": [-446, -264, -98, 33], "900 K": [-351, -299, -136, 25]}, "seebeck_coefficient_by_axis_microvolt_per_K": {"best conducting": {"300 K": [-428, -237, -95, -16], "600 K": [-493, -329, -148, -24], "900 K": [-307, -329, -177, -36]}, "second": {"300 K": [-411, -221, -66, -64], "600 K": [-421, -293, -101, -89], "900 K": [-135, -256, -144, -100]}, "third": {"300 K": [-417, -218, -27, -42], "600 K": [-348, -267, -70, -84], "900 K": [37, -165, -117, -126]}}, "conductivity_over_relaxation_time_1e18_per_ohm_m_s": {"300 K": [0.075, 0.74, 6.1, 19], "600 K": [0.071, 0.61, 5.3, 20], "900 K": [0.33, 0.63, 4.5, 20]}, "conductivity_over_relaxation_time_by_axis_1e18_per_ohm_m_s": {"best conducting": {"300 K": [0.18, 1.8, 15, 46], "600 K": [0.18, 1.5, 14, 49], "900 K": [0.81, 1.6, 12, 50]}, "second": {"300 K": [0.028, 0.27, 2.0, 9.7], "600 K": [0.023, 0.19, 1.4, 8.3], "900 K": [0.1, 0.18, 1.1, 7.3]}, "third": {"300 K": [0.018, 0.17, 0.96, 1.5], "600 K": [0.014, 0.11, 0.66, 1.6], "900 K": [0.07, 0.098, 0.5, 1.8]}}, "undoped_seebeck_coefficient_microvolt_per_K": {"300 K": -658, "600 K": -359, "900 K": -246}, "undoped_seebeck_coefficient_with_scattering_by_density_of_states_microvolt_per_K": {"300 K": -1015, "600 K": -517, "900 K": -355}, "undoped_seebeck_coefficient_by_axis_microvolt_per_K": {"best conducting": {"300 K": -806, "600 K": -432, "900 K": -293}, "second": {"300 K": -405, "600 K": -180, "900 K": -102}, "third": {"300 K": -20, "600 K": 24, "900 K": 71}}, "undoped_conductivity_over_relaxation_time_1e18_per_ohm_m_s": {"300 K": 3.4e-05, "600 K": 0.028, "900 K": 0.31}, "undoped_conductivity_over_relaxation_time_by_axis_1e18_per_ohm_m_s": {"best conducting": {"300 K": 7.5e-05, "600 K": 0.067, "900 K": 0.75}, "second": {"300 K": 1.4e-05, "600 K": 0.01, "900 K": 0.098}, "third": {"300 K": 1.2e-05, "600 K": 0.0078, "900 K": 0.069}}, "undoped_carriers_of_each_sign_per_cm3": {"300 K": 360000000000000.0, "600 K": 3.8e+17, "900 K": 5e+18}, "fermi_level_above_the_conduction_band_bottom_eV": {"300 K": [-0.06, 0.0, 0.11, 0.49], "600 K": [-0.18, -0.07, 0.08, 0.47], "900 K": [-0.2, -0.14, 0.05, 0.44]}, "conductivity_mass_in_electron_masses": {"300 K": [0.37, 0.38, 0.46, 1.5], "600 K": [0.46, 0.46, 0.53, 1.4], "900 K": [0.56, 0.56, 0.62, 1.4]}, "seebeck_mass_in_electron_masses": {"300 K": [0.59, 0.59, 0.67, 0.82], "600 K": [0.61, 0.61, 0.6, 0.58], "900 K": [0.57, 0.57, 0.54, 0.52]}, "highest_power_factor_over_relaxation_time_1e10_W_per_m_K2_s": {"300 K": 5.1, "600 K": 11, "900 K": 13}, "doping_at_that_power_factor_per_cm3": {"300 K": 5e+19, "600 K": 7e+19, "900 K": 9e+19}, "seebeck_coefficient_at_that_power_factor_microvolt_per_K": {"300 K": -125, "600 K": -168, "900 K": -178}, "gap_of_these_bands_eV": 0.61}, "structure": {"cell": {"a": 11.838, "b": 3.875, "c": 11.789, "beta": 108.04}, "sites": [["Bi", "2e", 0.0411, 0.25, 0.3344], ["Bi", "2e", 0.4315, 0.25, 0.8499], ["Bi", "2e", 0.6553, 0.25, 0.5718], ["As", "2e", 0.8092, 0.25, 0.0406], ["S", "2e", 0.0577, 0.25, 0.8986], ["S", "2e", 0.2282, 0.25, 0.2622], ["S", "2e", 0.3945, 0.25, 0.0667], ["S", "2e", 0.4352, 0.25, 0.6079], ["S", "2e", 0.7528, 0.25, 0.2061], ["S", "2e", 0.8723, 0.25, 0.5096]], "relaxed_in": "r²SCAN+rVV10", "starting_structure": "a calculated one from the Alexandria database"}, "ground_state": {"method": "r²SCAN+rVV10", "program": "dft", "energy_above_hull_meV_per_atom": 71, "magnetic_order": "none"}, "notes_on_the_results": {"notes": ["The undoped crystal's own electrons and holes change the coefficient by 10 μV/K or more up to 10¹⁸ per cm³ at 600 K and up to 10¹⁹ at 900 K, and the second set's often at heavier doping and lower temperature too. Those values hang on the gap, and on giving electrons and holes the same relaxation time. r²SCAN usually makes a gap too narrow. HSE06 gives these bands a gap of 0.95 eV.", "The bands have a gap of 0.61 eV, against a gap of 0.69 eV without spin–orbit coupling.", "Within 0.3 eV of their bottom, the conduction bands have minima at Γ (one valley).", "The sums count the calculated bands' states within 1.2 eV of the band edges, with BoltzTraP2's limit on the Fermi function's argument (fd._FD_XMAX) set to 60. For the second set, our script finds the mean squared velocity at each energy in bins of 0.005 meV, on up to eight randomly shifted k-meshes.", "BoltzTraP2 interpolated the bands from 2,283 k-points that symmetry leaves distinct, and misses further points near the edges by about 1 meV. The crystal's lattice planes lie up to 11.3 Å apart, so each k-point near a band edge was put on a line of 16 across the zone, at right angles to those planes. As a check, the sums were repeated with lines of half as many, and with a Fourier series that is smoother from one line to the next, each time with other random shifts. That changes the given tables of Seebeck coefficients and conductivities by 5% or less, with a coefficient's size taken as at least 86 μV/K and at most 500.", "The values without an axis are for grains of all orientations side by side. In so low a symmetry the axes are the conductivity's principal ones, which are found anew at each doping and temperature. It can conduct under 5% as well along the third as it does at best, so the coefficient there is of little use, and a few carriers of the other sign can set it."]}, "run_times": {"this_property": ["r²SCAN single point (20 atoms, 18 k-points): 10 s on 4 vCPUs (AMD EPYC).", "r²SCAN single point (20 atoms, 80 k-points): 11 s on 16 vCPUs (AMD EPYC).", "r²SCAN single point with band energies, 3 runs (20 atoms, 48 k-points): from 13 s (bands at 37 k-points) to 24 s (bands at 101 k-points) on 16 vCPUs (AMD EPYC), summing to 53 s.", "r²SCAN+SOC single point with band energies, 4 runs (20 atoms, 48 k-points): from 23 s (bands at 27 k-points) to 2.2 min (bands at 169 k-points) on 16 vCPUs (AMD EPYC), summing to 5.4 min.", "r²SCAN+SOC single point with band energies, 10 runs (20 atoms, 48 k-points): from 2.0 min (bands at 194 k-points) to 11 min (bands at 195 k-points) on 16 vCPUs (Intel Xeon), summing to 59 min.", "BoltzTraP2, band interpolation and Boltzmann transport, 3 runs (20 atoms, 15 bands): from 44 s (1,151 irreducible k-points) to 96 s (2,283 irreducible k-points) on 4 vCPUs (AMD EPYC), summing to 3.2 min.", "BoltzTraP2, band interpolation and search for valleys (20 atoms, 15 bands, 343 irreducible k-points): 7 s on 4 vCPUs (AMD EPYC).", "Together these used 18 vCPU-hours."]}}